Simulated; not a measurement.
{"formula": "Ba2ZnGe", "space_group": "P2_1/m", "property": "electric field gradients and quadrupole couplings", "method": {"name": "r²SCAN", "program": "dft", "known_error": "In our tests on 74 crystals, 83 quadrupole couplings of various elements lay typically 10% from the measured ones, and within 25% four times in five, though small ones can be far off."}, "notes": ["The gradients are for atoms at rest. Vzz is the tensor's principal value of largest size. A coupling is the size of eQVzz/h, for the isotope's tabulated quadrupole moment Q (Stone, IAEA, INDC(NDS)-0833, 2021). A site's number counts its element's sites in the structure's order."], "caution": "Some of these results are doubtful; see the notes after them.", "values": {"sites": {"Ba1": {"Vzz_1e21_V_per_m2": -1.29, "asymmetry": 0.12, "isotope": "137Ba", "quadrupole_coupling_size_MHz": 7.34, "highest_NQR_line_MHz": 3.68}, "Ba2": {"Vzz_1e21_V_per_m2": -2.84, "asymmetry": 0.59, "isotope": "137Ba", "quadrupole_coupling_size_MHz": 16.2, "highest_NQR_line_MHz": 8.58}, "Zn": {"Vzz_1e21_V_per_m2": 11.6, "asymmetry": 0.12, "Vzz_axis": "along c", "isotope": "67Zn", "quadrupole_coupling_size_MHz": 34.1, "highest_NQR_line_MHz": 10.2}, "Ge": {"Vzz_1e21_V_per_m2": -4.04, "asymmetry": 0.03, "isotope": "73Ge", "quadrupole_coupling_size_MHz": 19.1, "highest_NQR_line_MHz": 3.19}}}, "structure": {"cell": {"a": 6.984, "b": 4.553, "c": 9.301, "beta": 109.77}, "sites": [["Ba", "2e", 0.2131, 0.25, 0.4241], ["Ba", "2e", 0.2262, 0.25, 0.9338], ["Zn", "2e", 0.6021, 0.25, 0.7732], ["Ge", "2e", 0.6272, 0.25, 0.2847]], "relaxed_in": "r²SCAN", "starting_structure": "a calculated one from the Alexandria database"}, "ground_state": {"method": "r²SCAN", "program": "dft", "energy_above_hull_meV_per_atom": 72, "magnetic_order": "none"}, "notes_on_the_results": {"notes": ["At Ba1, Ba2 and Ge, a coarser mesh of k-points may change the gradient by up to a quarter, or by 0.04 × 10²¹ V/m² where it is small."]}, "run_times": {"this_property": ["r²SCAN single point with electric field gradients, 2 runs (8 atoms): 18 s (700 k-points) and 33 s (1,440 k-points) on 16 vCPUs (AMD EPYC)."]}}